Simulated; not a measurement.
{"formula": "ZnS", "space_group": "F-43m", "property": "point defect", "of": {"defect": "F on S's site"}, "method": {"name": "r²SCAN supercell at one k-point, searched from several starting structures in PBEsol, corrected for its size, and set against HSE06's band edges, with the energies of the states that are stable or nearly so from a larger supercell of 128 atoms", "program": "VASP 6.6.1, with our DFT code for the band edges and the permittivity, and pydefect 0.10.1 for the correction", "known_error": "Twenty donors' levels were 0.15 eV from measured ones on average, but the seven deeper than 0.1 eV were 0.4 off and the worst 1.4; formation energies were 0.5 eV off for Schottky and Frenkel pairs, nearly all in halides, and a like calculation of neutral oxygen vacancies was 0.8 eV off; those tests had no larger supercell."}, "notes": ["Charges from +1 to −1 were calculated, in a supercell of 54 atoms whose images lie 11.4 Å apart. There, at one mean-value k-point, away from Γ, VASP relaxed ten defect structures with PBEsol, and then, with r²SCAN, the best at each charge that the defect held. A relaxation stops, often at its first step in the second functional, once it is predicted to gain under 4 meV more in the first or 8 meV in the second, and that gain is counted. One that runs out of steps may have up to 50 meV left. The size correction (after Kumagai and Oba) uses a static permittivity of 8.5.", "The remaining notes are on the crystal's structure and ground state.", "The gap in r²SCAN is typically 20 to 30% too narrow, by our tests."], "caution": "Some of these results are doubtful; see the notes after them.", "structure": {"cell": {"a": 5.39}, "sites": [["Zn", "4a", 0, 0, 0], ["S", "4c", 0.25, 0.25, 0.25]], "relaxed_in": "r²SCAN", "starting_structure": "a measured one from the Crystallography Open Database"}, "values": {"host_band_gap_eV": 3.37, "stable_charges": [1, -1], "transition_levels": [{"charges": "+1/-1", "above_valence_band_eV": 2.55, "below_conduction_band_eV": 0.82}], "formation_energy_with_fermi_level_at_valence_band_top_eV": {"+1": -0.68, "-1": 4.43}, "formation_energy_with_fermi_level_in_mid_gap_eV": 1.01, "growth_for_these_energies": {"favours_the_defect": "most", "chemical_potentials_from_elements_at_0_K_eV": {"F": -3.89, "S": -1.96}, "in_equilibrium_with": ["elemental Zn", "solid ZnF₂ from the Materials Project"]}}, "ground_state": {"method": "r²SCAN", "program": "our DFT code", "energy_above_hull_meV_per_atom": 0, "magnetic_order": "none"}, "notes_on_the_results": {"notes": ["Aligned by the mean electrostatic potential, HSE06's valence-band top lies 0.46 eV below r²SCAN's, and its conduction-band bottom 0.20 eV above r²SCAN's, whose gap is 2.71 eV with the supercell's settings. Unless it is said below, a deep level stays put while those edges move, so its depth changes by that edge's shift.", "With r²SCAN, VASP also relaxed the states that are stable or nearly so in a larger supercell, of 128 atoms whose images lie 15.2 Å apart, and corrected them likewise. That changed their energies by +0.02 eV at +1, −0.01 eV at 0, +0.01 eV at 0 with the electron trapped and −0.05 eV at −1. The results include those changes, while the structures, the relaxation that follows a capture and any other state's energy are the first cell's. Counting from the valence-band top, the first cell alone gave (+1/−1) at 2.59 eV.", "The level (+1/−1) takes more than one electron at once (negative U), and there the charge 0 lies 0.11 eV higher with its electron self-trapped (and its self-interaction taken out).", "At a charge of +1, it has 2 Zn at 2.06 Å, where S had 4 Zn at 2.33 Å, and lies 0.5 Å off the site. At a charge of −1, it has 2 Zn at 1.99 Å, where S had 4 Zn at 2.33 Å, and lies 1.1 Å off the site.", "The following capture's numbers are only for information, and aren't settled, since one of its two states is never stable. At a charge of 0 the defect can capture a hole from the valence-band top, which frees 2.66 eV. The atoms then move, by 7.3 amu^½ Å in mass-weighted distance, and give 1.01 eV to phonons, so the emission peaks at 1.65 eV. Of that relaxation, 0.15 eV is the correction for the cell's size, mostly for the ions' polarisation beyond it. The motion and its forces are only those within the cell. By the forces that set off that motion, the phonons' mean energy is 23 meV, and so the Huang–Rhys factor is 43. That makes the band 0.36 eV wide at half its height in the cold, and 0.56 eV at 300 K. The two states' parabolas cross 0.67 eV up, which is the classical barrier to capture without light. Any error in HSE06's gap passes into these energies. This capture is at the level (+1/0), 2.66 eV above the valence-band top and 0.71 eV below the conduction-band bottom. That isn't among the levels above, since the state at a charge of 0 misses being stable by 0.11 eV where it comes nearest. In that state the electron traps itself. It is shared by two Zn, which close from 4.53 to 3.43 Å and hold 24% and 18% of its orbital.", "With the Fermi level at the valence-band top, the formation energy is 1.99 eV at a charge of 0. By these runs that charge is never stable.", "F₂ is taken as no richer than at 1000 K and 1 bar, and all else is at 0 K. With the Fermi level less than 0.68 eV above the valence-band top its energy is below zero, so it would form until it had pushed the Fermi level back.", "Only the nearest neighbours are listed, so longer bonds may be left out. HSE06 often makes so wide a gap too narrow, by a few tenths of an eV or, in the widest, by over 2 eV, so levels may lie further from one edge or both than is given, and one just inside the true gap may be missed. The edges' error also passes into the formation energies of charged states, and of those with a shallow or localised carrier."]}, "run_times": {"this_property": ["Our DFT code, r²SCAN single point (2 atoms, 6×6×6 k-mesh): 4 s on 4 vCPUs (AMD EPYC).", "Our DFT code, HSE06 single point (2 atoms, 6×6×6 k-mesh): 4 s on 16 vCPUs (AMD EPYC).", "Our DFT code, r²SCAN single point with band energies (2 atoms, 432 k-points, bands at 4 k-points): 3 s on 4 vCPUs (AMD EPYC).", "Our DFT code, r²SCAN DFPT Γ-point phonons, permittivity and Born charges with their ground state (2 atoms, 7×7×7 k-mesh, 7×7×7 k-mesh for the density and further k-points of its own for the field's response): 7 s on 4 vCPUs (AMD EPYC).", "pydefect, finite-size charge corrections, 18 runs: 1 to 3 s each on 4 vCPUs, summing to 39 s.", "Its runs, timed or not, include those on the perfect crystal, and any on an element, but not those behind its hull of competing phases."]}}